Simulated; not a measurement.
{"formula": "Cs2RbScF6", "space_group": "I4/m", "property": "band gap", "method": {"name": "HSE06, without phonons or spin–orbit coupling, but for the values that name the coupling", "program": "dft"}, "notes": ["HSE06's band edges were sought on its k-mesh, at points where the ground state's bands lie at or near their edges, and where its own levels pointed to a narrower gap. So a place that symmetry doesn't fix is usually taken from those bands, and is only rough.", "Coordinates of k are in the reciprocal axes of the conventional cell."], "structure": {"cell": {"a": 6.595, "c": 9.444}, "sites": [["Cs", "4d", 0, 0.5, 0.25], ["Rb", "2a", 0, 0, 0], ["Sc", "2b", 0, 0, 0.5], ["F", "4e", 0, 0, 0.2857], ["F", "8h", 0.2501, 0.3228, 0]], "relaxed_in": "r²SCAN", "starting_structure": "a calculated one from the Alexandria database"}, "values": {"band_gap_eV": 8.8, "gap_type": "indirect", "valence_top_at": "near k = (0.19, 0.05, 1)", "conduction_bottom_at": "Γ", "least_direct_gap_eV": 8.87, "least_direct_gap_at": "Γ", "band_gap_with_spin_orbit_eV": 8.8}, "ground_state": {"method": "r²SCAN", "program": "dft", "energy_above_hull_meV_per_atom": 0, "band_gap_eV": 7.6, "magnetic_order": "none"}, "notes_on_the_results": {"notes": ["Spin–orbit coupling doesn't change the gap in r²SCAN on this structure, and so is taken not to change HSE06's."], "on_the_method": {"known_error": "In our tests on 19 halides to which it gave over 6 eV, HSE06 was 2 eV narrower than the measured gap on average."}}, "run_times": {"this_property": ["HSE06 single point with band energies (10 atoms, 3×3×3 k-mesh, bands at 8 k-points): 10 s on 16 vCPUs (Intel Xeon).", "r²SCAN+SOC single point with band energies (10 atoms, 4×4×4 k-mesh, with a search for the band edges over many further k-points): 15 s on 16 vCPUs (Intel Xeon).", "Together these used 6.7 vCPU-minutes.", "Of these, the runs added for a study of the band edges with spin–orbit coupling (methods run: r²SCAN+SOC) used 4.0 vCPU-minutes.", "A calculation may also rest on runs that weren't added for it."]}}